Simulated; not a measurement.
{"material": "amorphous SiO₂/largely crystalline HfO₂ with an oxide layer of 50% Ce and 50% Sc", "family": "dipole layers between amorphous silica and largely crystalline hafnia", "design": {"dopant": "Sc", "codopant": "Ce", "share": 50}, "added_cations_1e14_per_cm2": {"Ce": 3.63, "Sc": 3.63}, "method": "Learned potentials made this structure. NEP89 quenched the two films, and PET-MAD relaxed them, and then, with every mass set to 25 u, melted the middle of the stack at 5000 K, held it at 3200 K for 4.5 ps, cooled it to 1400 K in 9 ps and then to 100 K, and relaxed it. r²SCAN at 500 eV (PAW, Γ point, dipole correction) then relaxed it for up to 12 steps, towards 0.12 eV/Å. Atoms tagged 0 stayed where the potentials put them, and those tagged 2 moved as one body. The undoped stacks' and crystalline oxides' values were calculated beforehand in the DFT code, with the same PAW files. A threshold shift is the vacuum step of a blank, which is the same stack with a layer of HfO₂, less this stack's.", "check_against_measurements": "This method missed its check: for six elements, differences between mean shifts were 0.32 V off, where 0.25 was allowed and predicting no change gives 0.44. That supports a large change's direction, and not its size. The other quantities are unchecked. No measured shift was compared for Ce. Measured with Sc alone, in other stacks: −0.05 V for a whole film of its oxide, with fixed charge taken out (Adachi et al., ECS Transactions 11(4), 157, 2007).", "limits": "There is no silicon channel, gate metal or fixed charge, and the layer was put at the interface by hand. The potentials have no explicit long-range electrostatics. PET-MAD's energies favour large dipoles more than r²SCAN's do, so it probably exaggerates differences between layers. The slab's free faces can set its gap. The melt's height is fixed by an assumed volume for each oxide, which the added thickness mostly repeats.", "note": "This is one small glass. Its step scatters from glass to glass by 0.6 to 1.2 V, depending on the layer, so only the mean of many is a prediction. A state's shares are as the DFT code divides it among the atoms, and another division would give other shares.", "zero_of_the_shifts": "The blank only adds HfO₂ to HfO₂, which should shift nothing, yet its vacuum step lies 0.26 ± 0.05 V from that of the stack with no layer, for an unknown cause. So the zero of these shifts is unsure by about that much, and those from the blank were mostly more negative than the measured ones.", "threshold_shift_of_all_cells_V": {"mean": -0.417, "standard_error": 0.062, "cells": 126, "mean_from_the_stack_with_no_layer": -0.152}, "r2SCAN": {"vacuum_step_hafnia_less_silica_eV": -0.906, "slab_gap_eV": 1.232, "highest_filled_state_shares": {"Si": 0.0, "O": 0.93, "Hf": 0.03, "Ce": 0.01, "Sc": 0.04}, "lowest_empty_state_shares": {"Si": 0.0, "O": 0.03, "Hf": 0.0, "Ce": 0.97, "Sc": 0.0}, "threshold_shift_V": -0.72, "largest_force_left_eV_per_angstrom": 0.055, "dopants": {"Ce": {"effective_coordination_number": 4.98, "oxygen_bond_angstrom": 2.221, "share_of_its_oxygens_on_Si": 0.44, "share_of_its_oxygens_on_Hf": 0.56}, "Sc": {"effective_coordination_number": 4.43, "oxygen_bond_angstrom": 2.051, "share_of_its_oxygens_on_Si": 0.47, "share_of_its_oxygens_on_Hf": 0.47}}, "Si_O_Si_bridges": 41, "oxygens_on_one_Si": 14, "O_O_bonds": 0}, "structure_from_the_learned_potentials": {"cell_angstrom": [10.5, 10.5, 29.0], "elements": "Si Si O O Si O O Si O Si Si Si O O O O Si Si O O O O Si O O O O O Si O Si O O O O O Si O Si O Si O O O O O O O O O Si O Si Si Si Si O Si O O O O O Si Si O O O O O O Si O O O O O O Hf O O O O O Hf O O Hf O Hf O O Hf O O O Hf Hf O Hf Hf O O Hf O O O O Hf Hf O Hf Hf Hf O O O O Hf O O O O O O O Hf O Hf Hf O O Hf O O O O Hf Hf Hf O Hf O O Ce O O O Sc O O Ce Sc O Ce O O O O O Ce O O Sc Sc O", "tags": "1001111011100101110100101010010110101001110001111110100011100001001110101122122121122222211111211212222112122221212111122211111121222121212111221111111111111111111111", "positions_angstrom": [[6.684, 3.362, 11.623], [10.06, 7.42, 6.244], [2.42, 7.739, 7.383], [3.578, 8.177, 9.742], [9.625, 0.776, 10.84], [0.608, 3.528, 9.312], [5.9, 5.705, 9.718], [6.4, 3.985, 6.791], [6.2, 10.389, 10.867], [2.557, 1.676, 11.927], [7.324, 8.491, 14.573], [7.18, 6.887, 5.938], [9.618, 8.591, 7.296], [3.678, 2.039, 13.054], [2.889, 2.609, 8.307], [0.401, 10.318, 10.235], [0.538, 3.51, 10.927], [7.402, 5.125, 9.412], [6.654, 5.325, 5.848], [0.104, 4.934, 11.429], [2.307, 5.9, 5.587], [6.117, 7.909, 5.208], [4.786, 5.258, 10.816], [0.992, 3.598, 6.781], [3.944, 4.182, 9.99], [8.722, 7.001, 5.379], [9.461, 7.765, 11.387], [6.251, 1.048, 8.355], [8.091, 9.01, 7.661], [5.459, 4.424, 12.068], [3.432, 8.661, 8.233], [2.699, 0.945, 10.455], [6.091, 2.413, 10.458], [0.709, 1.144, 8.228], [7.776, 4.295, 10.79], [4.889, 4.062, 7.36], [8.252, 7.816, 10.318], [2.571, 5.163, 8.062], [4.986, 8.916, 5.833], [2.019, 8.277, 11.952], [1.701, 0.322, 9.295], [1.915, 7.483, 15.88], [0.806, 8.001, 5.34], [0.138, 6.085, 7.005], [6.625, 2.439, 6.21], [6.72, 9.342, 13.358], [8.368, 1.098, 9.864], [7.175, 2.587, 12.879], [10.114, 2.236, 11.301], [8.384, 6.402, 9.504], [3.439, 7.923, 11.337], [2.778, 10.134, 8.226], [1.558, 6.25, 14.847], [1.266, 2.675, 8.116], [3.678, 4.028, 8.427], [6.469, 0.862, 6.73], [3.874, 6.366, 11.497], [6.106, 9.14, 11.871], [6.87, 7.87, 11.196], [7.447, 4.266, 7.99], [7.717, 10.283, 6.674], [4.834, 8.659, 7.439], [3.55, 8.438, 5.146], [6.748, 1.051, 9.89], [1.484, 5.181, 6.836], [7.299, 7.582, 7.424], [1.953, 3.16, 11.643], [8.114, 9.079, 9.283], [9.206, 10.412, 12.128], [5.354, 0.035, 5.805], [4.553, 8.802, 12.119], [2.321, 7.546, 5.768], [5.247, 4.633, 19.717], [2.976, 2.288, 18.308], [3.766, 4.243, 23.803], [6.211, 7.738, 23.851], [7.704, 0.868, 20.236], [6.531, 5.986, 22.038], [7.648, 0.738, 22.318], [8.014, 9.414, 15.721], [3.81, 5.982, 21.842], [8.216, 9.798, 18.198], [2.671, 7.776, 20.271], [9.065, 9.485, 21.842], [7.649, 4.237, 22.324], [9.019, 7.738, 23.799], [3.765, 0.738, 23.794], [2.4, 7.735, 22.32], [6.206, 0.733, 23.843], [5.884, 4.389, 17.133], [0.902, 1.52, 16.707], [5.67, 9.389, 17.892], [9.411, 9.451, 19.796], [5.746, 2.608, 18.104], [9.013, 0.74, 23.795], [9.383, 7.336, 17.022], [0.858, 7.814, 17.894], [10.313, 5.985, 23.427], [10.484, 7.862, 19.627], [2.4, 4.237, 22.325], [5.064, 9.483, 23.422], [6.53, 2.488, 22.036], [1.285, 9.486, 22.04], [4.303, 2.723, 19.733], [2.536, 0.362, 20.127], [6.21, 4.233, 23.854], [7.897, 4.568, 16.341], [9.058, 2.491, 21.842], [5.062, 5.984, 23.43], [2.396, 0.738, 22.323], [3.809, 2.494, 21.844], [6.768, 6.059, 19.823], [7.651, 7.735, 22.324], [1.255, 1.062, 18.74], [1.281, 5.985, 22.033], [8.832, 1.727, 15.19], [8.312, 7.276, 14.166], [7.765, 7.815, 20.082], [9.061, 2.561, 19.656], [9.017, 4.243, 23.8], [3.813, 9.483, 21.838], [1.28, 2.486, 22.033], [0.618, 5.229, 15.816], [3.68, 10.118, 15.345], [1.757, 6.035, 18.386], [10.248, 0.819, 20.052], [7.361, 8.197, 17.374], [5.04, 0.72, 19.765], [10.312, 9.485, 23.429], [3.498, 5.992, 19.602], [0.961, 7.733, 23.85], [0.956, 0.738, 23.852], [5.062, 2.486, 23.429], [2.769, 4.16, 20.179], [0.96, 4.234, 23.85], [7.892, 4.266, 20.125], [3.769, 7.736, 23.792], [4.012, 9.293, 19.698], [10.311, 2.486, 23.427], [9.157, 5.85, 15.54], [2.765, 3.104, 15.482], [6.671, 0.747, 18.528], [6.536, 9.484, 22.03], [9.059, 5.988, 21.842], [1.901, 4.007, 17.4], [0.366, 6.774, 13.848], [6.2, 7.8, 15.598], [6.742, 6.26, 17.846], [3.973, 3.853, 14.065], [5.608, 3.814, 15.252], [5.08, 7.358, 19.724], [2.078, 1.068, 14.972], [9.496, 5.993, 12.494], [0.323, 9.839, 18.014], [0.298, 9.202, 12.84], [0.359, 3.009, 18.842], [2.9, 8.864, 17.996], [4.034, 5.167, 17.503], [1.574, 0.677, 12.781], [8.888, 4.704, 13.893], [4.006, 8.399, 16.203], [2.89, 5.578, 14.277], [0.395, 10.04, 14.876], [9.515, 0.394, 16.294], [7.76, 3.183, 14.66], [8.324, 1.867, 17.959]]}, "structure_after_r2SCAN": {"cell_angstrom": [10.5, 10.5, 29.0], "elements": "Si Si O O Si O O Si O Si Si Si O O O O Si Si O O O O Si O O O O O Si O Si O O O O O Si O Si O Si O O O O O O O O O Si O Si Si Si Si O Si O O O O O Si Si O O O O O O Si O O O O O O Hf O O O O O Hf O O Hf O Hf O O Hf O O O Hf Hf O Hf Hf O O Hf O O O O Hf Hf O Hf Hf Hf O O O O Hf O O O O O O O Hf O Hf Hf O O Hf O O O O Hf Hf Hf O Hf O O Ce O O O Sc O O Ce Sc O Ce O O O O O Ce O O Sc Sc O", "tags": "1001111011100101110100101010010110101001110001111110100011100001001110101122122121122222211111211212222112122221212111122211111121222121212111221111111111111111111111", "positions_angstrom": [[6.747, 3.336, 11.591], [10.06, 7.42, 6.244], [2.42, 7.739, 7.383], [3.629, 8.17, 9.733], [9.647, 0.77, 10.842], [0.622, 3.51, 9.319], [5.94, 5.686, 9.72], [6.4, 3.985, 6.791], [6.289, 10.382, 10.909], [2.62, 1.644, 11.898], [7.504, 8.328, 14.555], [7.18, 6.887, 5.938], [9.618, 8.591, 7.296], [3.814, 1.958, 12.952], [2.889, 2.609, 8.307], [0.417, 10.312, 10.232], [0.586, 3.487, 10.932], [7.439, 5.117, 9.407], [6.654, 5.325, 5.848], [0.195, 4.941, 11.371], [2.307, 5.9, 5.587], [6.117, 7.909, 5.208], [4.83, 5.237, 10.816], [0.992, 3.598, 6.781], [3.957, 4.189, 9.988], [8.722, 7.001, 5.379], [9.498, 7.749, 11.378], [6.251, 1.048, 8.355], [8.091, 9.01, 7.661], [5.521, 4.389, 12.056], [3.432, 8.661, 8.233], [2.72, 0.932, 10.422], [6.121, 2.407, 10.432], [0.709, 1.144, 8.228], [7.832, 4.281, 10.772], [4.889, 4.062, 7.36], [8.295, 7.794, 10.304], [2.571, 5.163, 8.062], [4.986, 8.916, 5.833], [2.089, 8.259, 11.93], [1.703, 0.32, 9.283], [2.164, 7.333, 15.806], [0.806, 8.001, 5.34], [0.138, 6.085, 7.005], [6.625, 2.439, 6.21], [6.829, 9.193, 13.378], [8.402, 1.098, 9.85], [7.259, 2.528, 12.815], [10.144, 2.225, 11.316], [8.424, 6.393, 9.473], [3.517, 7.918, 11.326], [2.778, 10.134, 8.226], [1.769, 6.099, 14.785], [1.266, 2.675, 8.116], [3.678, 4.028, 8.427], [6.469, 0.862, 6.73], [3.958, 6.368, 11.505], [6.19, 9.105, 11.883], [6.907, 7.834, 11.166], [7.447, 4.266, 7.99], [7.717, 10.283, 6.674], [4.834, 8.659, 7.439], [3.55, 8.438, 5.146], [6.781, 1.038, 9.887], [1.484, 5.181, 6.836], [7.299, 7.582, 7.424], [1.995, 3.12, 11.651], [8.142, 9.071, 9.282], [9.245, 10.388, 12.121], [5.354, 0.035, 5.805], [4.623, 8.803, 12.114], [2.321, 7.546, 5.768], [5.586, 4.382, 19.624], [3.283, 2.054, 18.2], [4.116, 4.005, 23.721], [6.561, 7.499, 23.769], [8.053, 0.631, 20.153], [6.881, 5.747, 21.957], [7.998, 0.5, 22.237], [8.227, 9.241, 15.685], [4.16, 5.744, 21.761], [8.514, 9.578, 18.13], [3.012, 7.553, 20.188], [9.414, 9.247, 21.76], [7.998, 3.998, 22.243], [9.368, 7.5, 23.718], [4.115, 0.5, 23.712], [2.749, 7.496, 22.239], [6.556, 0.495, 23.762], [6.181, 4.16, 17.086], [1.135, 1.356, 16.659], [5.942, 9.187, 17.858], [9.725, 9.247, 19.719], [6.065, 2.361, 18.021], [9.362, 0.501, 23.713], [9.637, 7.134, 16.964], [1.112, 7.605, 17.824], [10.662, 5.747, 23.346], [10.792, 7.646, 19.567], [2.749, 3.999, 22.243], [5.414, 9.245, 23.34], [6.88, 2.25, 21.955], [1.634, 9.248, 21.959], [4.607, 2.475, 19.646], [2.884, 0.162, 20.045], [6.56, 3.994, 23.772], [8.195, 4.326, 16.277], [9.408, 2.253, 21.761], [5.412, 5.746, 23.348], [2.746, 0.499, 22.241], [4.159, 2.255, 21.762], [7.102, 5.805, 19.746], [8.001, 7.497, 22.242], [1.575, 0.833, 18.672], [1.63, 5.747, 21.952], [9.069, 1.532, 15.074], [8.499, 7.128, 14.117], [8.08, 7.585, 19.942], [9.393, 2.325, 19.59], [9.366, 4.005, 23.718], [4.162, 9.245, 21.756], [1.629, 2.248, 21.951], [0.869, 5.061, 15.771], [3.915, 9.977, 15.312], [2.091, 5.859, 18.287], [10.595, 0.597, 19.992], [7.64, 7.967, 17.363], [5.384, 0.504, 19.728], [10.661, 9.247, 23.348], [3.823, 5.762, 19.528], [1.311, 7.495, 23.768], [1.305, 0.499, 23.77], [5.411, 2.248, 23.348], [3.09, 3.923, 20.076], [1.309, 3.995, 23.769], [8.233, 4.028, 20.031], [4.118, 7.498, 23.711], [4.353, 9.065, 19.636], [10.66, 2.248, 23.346], [9.41, 5.655, 15.484], [2.99, 2.943, 15.418], [6.974, 0.52, 18.47], [6.885, 9.246, 21.949], [9.408, 5.75, 21.76], [2.176, 3.81, 17.366], [0.546, 6.634, 13.832], [6.42, 7.595, 15.585], [7.042, 6.011, 17.764], [4.201, 3.717, 14.021], [5.855, 3.646, 15.201], [5.404, 7.12, 19.596], [2.292, 0.923, 14.923], [9.598, 5.958, 12.478], [0.623, 9.626, 17.937], [0.358, 9.177, 12.818], [0.685, 2.799, 18.797], [3.184, 8.685, 17.937], [4.315, 4.903, 17.46], [1.648, 0.644, 12.766], [9.097, 4.564, 13.821], [4.251, 8.242, 16.161], [3.103, 5.43, 14.214], [0.613, 9.89, 14.842], [9.707, 0.273, 16.294], [7.992, 3.012, 14.575], [8.674, 1.615, 17.872]]}, "run_times": ["melt and quench of 2 cells with the learned potential PET-MAD, 64 runs (166 atoms): 2,159 to 4,455 s each on 4 vCPUs (AMD EPYC, Intel Xeon).", "r²SCAN relaxation, 127 runs (166 atoms): 387 to 5,953 s each on 16 vCPUs (AMD EPYC, Intel Xeon).", "HSE06 single point, 4 runs (166 atoms): 468 to 1,099 s each on 16 vCPUs (AMD EPYC, Intel Xeon)."]}